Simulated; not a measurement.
{"formula": "SrTiNiP2", "space_group": "I-4m2", "property": "optical response and colour of a metal", "method": {"name": "r²SCAN", "program": "dft", "known_error": "In our tests on 21 metals, its reflectance near 633 nm missed the measured one by 4 percentage points in the median, but by 19 to 28 in copper, TiN and AuAl₂, and in an earlier test by 38 in VN."}, "notes": ["The spectrum is that of independent particles, without local fields or spin–orbit coupling. The free electrons' damping isn't calculated, but taken as 0.1 eV. The transitions between bands are smeared by 0.1 eV, and their lifetimes, which would smooth peaks and dips, are left out.", "A reflectance is a flat surface's at normal incidence, and the colour is that of its mirror reflection in daylight. They and ε are means over polarisations. The film is free-standing and has that mean ε, and the sunlight is AM1.5G. The sphere is far smaller than the wavelength, and a value for a range is a mean over photon energy. The dip is the lowest clear local minimum from 390 to 750 nm, and its place is only rough."], "caution": "Some of these results are doubtful; see the notes after them.", "values": {"unscreened_plasma_energy_of_free_electrons_eV": null, "polarisation_of_plasmon_and_onset": "none, as they are those of the mean ε", "lowest_plasmon_eV": null, "interband_onset_eV": null, "reflectance_percent": {"450 nm": 37, "550 nm": 43, "633 nm": 38, "650 nm": 36}, "permittivity_at_633_nm": {"ε1": 12, "ε2": 9.4}, "dip_in_reflectance": {"wavelength_nm": 690, "reflectance_percent": 34}, "interband_ε2": {"0.5 eV": 16, "0.75 eV": 13, "1 eV": 11, "1.25 eV": 13, "1.5 eV": 16, "2 eV": 11, "3 eV": 9.9, "5 eV": 8.9}, "colour_CIELAB": {"L*": 71, "a*": -4, "b*": 6, "C*": 7}, "sunlight_absorbed_by_an_opaque_piece_percent": 60, "daylight_through_a_10_nm_film_percent": 31, "width_of_hyperbolic_range_eV": 0.0, "absorption_of_a_small_sphere_in_water_um2_per_um3": {"400 to 700 nm": 14, "700 to 1350 nm": 4.9}, "mean_interband_ε2_from_800_to_2500_nm": 14}, "structure": {"cell": {"a": 3.887, "c": 12.423}, "sites": [["Sr", "2a", 0, 0, 0], ["Ti", "2c", 0, 0.5, 0.25], ["Ni", "2d", 0, 0.5, 0.75], ["P", "4e", 0, 0, 0.3588]], "relaxed_in": "r²SCAN", "starting_structure": "a calculated one from the Alexandria database"}, "ground_state": {"method": "r²SCAN", "program": "dft", "energy_above_hull_meV_per_atom": 46, "magnetic_order": "none"}, "notes_on_the_results": {"notes": ["In this method it is a semimetal, whose few free carriers depend on how the Fermi level is smeared. Their plasma energy comes out about 0.5 eV (0.5 across c and 0.6 along c), which is too rough to count as a value, and the plasmon gets none either.", "Up to 8 eV, the mean ε₂ of the transitions between bands has 5 peaks, of which the lowest in energy and the most prominent are 17 at 0.6 eV, 17 at 1.4 eV, 15 at 2.2 eV and 10 at 5.5 eV. It is already over 1 at 0.3 eV, the lowest energy that is looked at, so no onset is given.", "Between 0.5 and 5 eV, a small sphere of it in water absorbs with its most prominent peak at 4.72 eV, where its cross-section for each volume is 49 μm² per μm³ and ε is −0.51 + 6.8i for the polarisation that absorbs most. The sphere's plasmon needs ε₁ near −3.5 and a small ε₂.", "From 6.45 eV to 7.15 eV, ε₁ is negative for one polarisation and positive for another, and that is the widest of several such stretches. But to count as hyperbolic it has to be larger in size than ε₂ in both, and no such range is 0.05 eV wide. Within that stretch it comes nearest at 6.95 eV, where ε is 1.6 + 3.9i across c and −1.6 + 4.0i along c.", "The remaining notes are on the crystal's structure and ground state.", "The ground state's bands, in r²SCAN, touch or overlap only slightly, and that functional can close a real gap."]}, "run_times": {"this_property": ["r²SCAN single point with independent-particle optics (5 atoms, 800 k-points, 400-point k-mesh for the optics, 68 bands, k·p interpolation between the k-points): 50 s on 4 vCPUs (AMD EPYC)."]}}